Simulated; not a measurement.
{"material": "amorphous SiO₂/largely crystalline HfO₂ with an oxide layer of 50% Al and 50% Lu", "family": "dipole layers between amorphous silica and largely crystalline hafnia", "design": {"dopant": "Al", "codopant": "Lu", "share": 50}, "added_cations_1e14_per_cm2": {"Al": 3.63, "Lu": 3.63}, "method": "Learned potentials made this structure. NEP89 quenched the two films, and PET-MAD relaxed them, and then, with every mass set to 25 u, melted the middle of the stack at 5000 K, held it at 3200 K for 4.5 ps, cooled it to 1400 K in 9 ps and then to 100 K, and relaxed it. r²SCAN at 500 eV (PAW, Γ point, dipole correction) then relaxed it for up to 12 steps, towards 0.12 eV/Å. Atoms tagged 0 stayed where the potentials put them, and those tagged 2 moved as one body. The undoped stacks' and crystalline oxides' values were calculated beforehand in the DFT code, with the same PAW files. A threshold shift is the vacuum step of a blank, which is the same stack with a layer of HfO₂, less this stack's.", "check_against_measurements": "This method missed its check: for six elements, differences between mean shifts were 0.32 V off, where 0.25 was allowed and predicting no change gives 0.44. That supports a large change's direction, and not its size. The other quantities are unchecked. Measured with Al alone, in other stacks: +40 mV for each 10¹⁴/cm² (Suarez-Segovia et al., IEEE Electron Device Letters), and +0.12 V for 0.56 nm of its oxide (Zheng et al., IEEE Transactions on Electron Devices, 2022). No measured shift was compared for Lu.", "limits": "There is no silicon channel, gate metal or fixed charge, and the layer was put at the interface by hand. The potentials have no explicit long-range electrostatics. PET-MAD's energies favour large dipoles more than r²SCAN's do, so it probably exaggerates differences between layers. The slab's free faces can set its gap. The melt's height is fixed by an assumed volume for each oxide, which the added thickness mostly repeats.", "note": "This is one small glass. Its step scatters from glass to glass by 0.6 to 1.2 V, depending on the layer, so only the mean of many is a prediction. A state's shares are as the DFT code divides it among the atoms, and another division would give other shares.", "zero_of_the_shifts": "The blank only adds HfO₂ to HfO₂, which should shift nothing, yet its vacuum step lies 0.26 ± 0.05 V from that of the stack with no layer, for an unknown cause. So the zero of these shifts is unsure by about that much, and those from the blank were mostly more negative than the measured ones. This layer's mean shift is negative from the blank and positive from the stack with no layer, so the calculation doesn't show which way it moves a threshold.", "threshold_shift_of_all_cells_V": {"mean": -0.135, "standard_error": 0.084, "cells": 128, "mean_from_the_stack_with_no_layer": 0.13}, "r2SCAN": {"vacuum_step_hafnia_less_silica_eV": -0.811, "slab_gap_eV": 4.397, "highest_filled_state_shares": {"Si": 0.0, "O": 0.94, "Hf": 0.03, "Al": 0.01, "Lu": 0.02}, "lowest_empty_state_shares": {"Si": 0.0, "O": 0.41, "Hf": 0.58, "Al": 0.0, "Lu": 0.0}, "threshold_shift_V": -0.585, "largest_force_left_eV_per_angstrom": 0.378, "dopants": {"Al": {"effective_coordination_number": 4.12, "oxygen_bond_angstrom": 1.787, "share_of_its_oxygens_on_Si": 0.56, "share_of_its_oxygens_on_Hf": 0.62}, "Lu": {"effective_coordination_number": 4.56, "oxygen_bond_angstrom": 2.174, "share_of_its_oxygens_on_Si": 0.45, "share_of_its_oxygens_on_Hf": 0.55}}, "Si_O_Si_bridges": 39, "oxygens_on_one_Si": 18, "O_O_bonds": 0}, "structure_from_the_learned_potentials": {"cell_angstrom": [10.5, 10.5, 28.0], "elements": "Si O O Si O O O O O O O O O O Si O O O O Si O Si O Si O O O Si O O Si O Si Si O O O O O Si O O Si Si Si Si Si O O O O O O Si Si O O O Si Si Si Si O O O O O O Si Si O O O O Hf O O Hf Hf O O Hf O O O O O Hf Hf O O Hf Hf O O Hf O O O O O Hf O O O Hf Hf Hf O O Hf O O O Hf O O O O O O O O Hf O Hf Hf Hf Hf O O O O O O O O Hf Hf Hf Hf O O O O O O O Al O Lu O O O Al Lu Al Al O O O Lu O Lu", "tags": "10011111001101001000000010101101100110010001010000011001001111001111100122122122222111111222112121112121222112121222112211221121211122121222111111111111111111111111", "positions_angstrom": [[5.075, 5.177, 9.748], [6.033, 1.217, 6.164], [3.886, 8.082, 8.48], [3.146, 5.842, 15.424], [9.016, 1.719, 12.054], [9.4, 7.459, 10.536], [9.97, 0.349, 10.006], [6.287, 4.387, 10.469], [4.447, 2.524, 7.891], [1.002, 2.716, 5.127], [4.53, 8.105, 12.627], [6.49, 2.67, 12.737], [8.086, 0.843, 7.85], [1.378, 7.788, 9.547], [3.244, 1.565, 8.42], [6.092, 9.52, 7.696], [1.105, 6.437, 11.707], [9.304, 9.105, 7.899], [6.905, 5.936, 5.893], [1.547, 9.244, 5.731], [5.449, 5.414, 8.143], [9.769, 4.477, 8.36], [0.288, 3.91, 7.26], [2.596, 6.413, 5.854], [7.582, 3.417, 15.151], [10.462, 9.365, 5.452], [7.815, 9.532, 9.876], [6.982, 0.121, 6.866], [1.833, 6.618, 15.941], [3.627, 4.51, 10.209], [2.14, 1.703, 5.742], [8.271, 4.574, 12.23], [5.42, 8.017, 11.271], [4.805, 9.402, 8.667], [7.857, 9.764, 5.798], [9.159, 3.322, 9.255], [9.043, 9.494, 12.139], [8.753, 5.523, 7.67], [1.642, 5.239, 5.256], [2.864, 3.172, 10.962], [5.622, 3.816, 5.991], [9.032, 7.354, 5.835], [8.516, 5.862, 6.106], [3.662, 1.122, 15.255], [4.952, 2.414, 6.34], [9.831, 0.362, 11.677], [9.152, 8.893, 6.264], [4.192, 6.049, 5.834], [2.104, 0.169, 5.19], [2.278, 7.878, 5.149], [9.487, 4.816, 5.245], [2.844, 1.936, 9.904], [0.65, 0.392, 12.628], [5.515, 5.344, 6.507], [2.284, 7.912, 8.231], [5.184, 9.266, 10.257], [2.138, 6.531, 7.409], [2.01, 1.713, 7.378], [8.855, 10.31, 8.9], [8.325, 8.532, 11.045], [0.366, 6.777, 10.343], [6.731, 4.206, 12.064], [3.814, 0.082, 8.258], [1.738, 9.137, 7.334], [0.058, 5.387, 9.535], [3.698, 1.268, 16.913], [4.846, 6.624, 10.587], [3.736, 2.744, 12.218], [0.683, 0.743, 14.256], [0.465, 4.179, 5.67], [3.65, 2.209, 5.392], [0.314, 9.92, 15.168], [7.412, 10.18, 22.806], [2.164, 3.169, 22.824], [7.777, 8.448, 18.775], [2.164, 10.174, 22.812], [4.607, 6.666, 22.873], [2.506, 8.358, 18.72], [6.036, 3.169, 21.332], [9.851, 3.173, 22.87], [7.411, 3.176, 22.8], [0.791, 10.174, 21.34], [9.853, 6.676, 22.864], [0.952, 4.816, 17.353], [7.696, 0.06, 14.591], [9.059, 8.61, 17.189], [3.599, 3.192, 18.653], [5.112, 3.14, 17.364], [7.754, 4.955, 18.767], [2.164, 6.676, 22.822], [4.608, 3.164, 22.868], [0.793, 3.175, 21.349], [2.384, 4.923, 18.725], [6.243, 3.207, 19.142], [10.177, 4.924, 21.054], [5.058, 10.173, 17.595], [2.2, 8.422, 20.86], [1.076, 10.171, 19.221], [6.312, 10.147, 19.201], [3.001, 5.061, 14.036], [7.448, 8.423, 20.855], [10.302, 10.236, 17.587], [10.175, 8.425, 21.048], [1.134, 6.713, 19.124], [2.203, 4.926, 20.867], [8.706, 8.424, 22.437], [3.456, 1.416, 22.445], [7.708, 1.428, 18.725], [6.36, 6.738, 19.044], [7.45, 4.932, 20.851], [2.358, 1.44, 18.75], [4.607, 10.166, 22.87], [3.972, 8.486, 17.281], [9.853, 10.174, 22.863], [8.703, 1.424, 22.434], [7.447, 1.425, 20.848], [6.206, 1.428, 17.285], [8.925, 6.658, 18.831], [10.176, 1.427, 21.05], [4.92, 1.417, 21.049], [3.595, 10.246, 18.992], [6.345, 4.822, 17.176], [4.925, 4.92, 21.057], [3.456, 8.416, 22.446], [3.673, 6.537, 18.702], [5.261, 6.854, 17.213], [8.703, 4.924, 22.437], [8.091, 1.857, 14.023], [6.038, 10.17, 21.338], [1.111, 3.113, 19.246], [3.823, 4.95, 16.65], [8.973, 1.247, 17.156], [2.2, 1.429, 20.86], [4.924, 8.418, 21.055], [8.783, 3.218, 18.867], [7.413, 6.675, 22.816], [9.997, 7.32, 15.299], [0.794, 6.675, 21.345], [6.042, 6.67, 21.343], [3.459, 4.917, 22.45], [10.401, 6.589, 17.244], [8.86, 10.192, 19.124], [1.062, 1.356, 17.251], [2.278, 8.226, 13.926], [4.332, 7.037, 15.23], [5.503, 4.889, 12.934], [4.589, 2.447, 14.944], [4.352, 10.141, 15.024], [4.844, 3.276, 13.396], [8.955, 5.034, 16.886], [10.212, 3.061, 17.27], [10.111, 1.928, 14.582], [6.464, 8.64, 17.115], [6.988, 7.855, 11.659], [3.938, 8.559, 14.283], [9.828, 3.627, 11.177], [7.559, 5.028, 15.77], [1.065, 8.194, 15.224], [1.133, 8.564, 17.182], [1.395, 3.581, 11.378], [7.037, 6.674, 15.549], [3.037, 6.282, 12.355], [2.221, 1.198, 14.575], [8.134, 8.53, 15.29]]}, "structure_after_r2SCAN": {"cell_angstrom": [10.5, 10.5, 28.0], "elements": "Si O O Si O O O O O O O O O O Si O O O O Si O Si O Si O O O Si O O Si O Si Si O O O O O Si O O Si Si Si Si Si O O O O O O Si Si O O O Si Si Si Si O O O O O O Si Si O O O O Hf O O Hf Hf O O Hf O O O O O Hf Hf O O Hf Hf O O Hf O O O O O Hf O O O Hf Hf Hf O O Hf O O O Hf O O O O O O O O Hf O Hf Hf Hf Hf O O O O O O O O Hf Hf Hf Hf O O O O O O O Al O Lu O O O Al Lu Al Al O O O Lu O Lu", "tags": "10011111001101001000000010101101100110010001010000011001001111001111100122122122222111111222112121112121222112121222112211221121211122121222111111111111111111111111", "positions_angstrom": [[5.158, 5.234, 9.741], [6.033, 1.217, 6.164], [3.886, 8.082, 8.48], [3.172, 5.881, 15.18], [9.138, 1.7, 11.872], [9.311, 7.496, 10.265], [10.114, 0.338, 9.846], [6.418, 4.519, 10.459], [4.447, 2.524, 7.891], [1.002, 2.716, 5.127], [4.614, 8.2, 12.556], [6.702, 2.704, 12.525], [8.086, 0.843, 7.85], [1.441, 7.76, 9.6], [3.244, 1.565, 8.42], [6.092, 9.52, 7.696], [0.805, 6.5, 11.732], [9.304, 9.105, 7.899], [6.905, 5.936, 5.893], [1.547, 9.244, 5.731], [5.449, 5.414, 8.143], [9.769, 4.477, 8.36], [0.288, 3.91, 7.26], [2.596, 6.413, 5.854], [7.952, 3.514, 14.949], [10.462, 9.365, 5.452], [7.848, 9.689, 9.905], [6.982, 0.121, 6.866], [1.934, 6.731, 15.756], [3.746, 4.501, 10.072], [2.14, 1.703, 5.742], [8.484, 4.679, 12.176], [5.505, 8.053, 11.24], [4.805, 9.402, 8.667], [7.857, 9.764, 5.798], [9.216, 3.33, 9.296], [9.301, 9.455, 12.009], [8.753, 5.523, 7.67], [1.642, 5.239, 5.256], [3.003, 3.243, 10.894], [5.622, 3.816, 5.991], [9.032, 7.354, 5.835], [8.516, 5.862, 6.106], [3.795, 1.235, 14.988], [4.952, 2.414, 6.34], [9.991, 0.371, 11.495], [9.152, 8.893, 6.264], [4.192, 6.049, 5.834], [2.104, 0.169, 5.19], [2.278, 7.878, 5.149], [9.487, 4.816, 5.245], [2.807, 1.973, 9.884], [0.856, 0.499, 12.356], [5.515, 5.344, 6.507], [2.284, 7.912, 8.231], [5.239, 9.291, 10.227], [2.138, 6.531, 7.409], [2.01, 1.713, 7.378], [8.896, 10.347, 8.858], [8.384, 8.597, 10.965], [0.275, 6.808, 10.276], [6.956, 4.301, 11.998], [3.814, 0.082, 8.258], [1.738, 9.137, 7.334], [0.11, 5.404, 9.473], [3.72, 1.387, 16.616], [4.922, 6.671, 10.562], [3.963, 2.762, 12.058], [0.867, 0.88, 13.967], [0.465, 4.179, 5.67], [3.65, 2.209, 5.392], [0.461, 10.071, 14.849], [7.578, 10.329, 22.43], [2.33, 3.318, 22.448], [7.901, 8.59, 18.403], [2.33, 10.322, 22.436], [4.774, 6.815, 22.497], [2.587, 8.517, 18.346], [6.203, 3.318, 20.956], [10.018, 3.322, 22.494], [7.578, 3.325, 22.424], [0.958, 10.323, 20.964], [10.019, 6.825, 22.488], [0.872, 4.84, 17.0], [7.728, 0.092, 14.201], [9.135, 8.74, 16.804], [3.728, 3.296, 18.375], [5.17, 3.293, 17.057], [7.853, 5.093, 18.362], [2.33, 6.825, 22.446], [4.774, 3.313, 22.492], [0.96, 3.324, 20.973], [2.39, 4.981, 18.316], [6.393, 3.414, 18.759], [10.343, 5.073, 20.678], [5.143, 10.307, 17.288], [2.366, 8.57, 20.484], [1.195, 10.324, 18.827], [6.461, 10.281, 18.836], [2.97, 5.243, 13.732], [7.614, 8.572, 20.479], [10.385, 10.407, 17.204], [10.341, 8.574, 20.672], [1.254, 6.829, 18.724], [2.369, 5.075, 20.491], [8.872, 8.573, 22.061], [3.622, 1.565, 22.069], [7.821, 1.576, 18.316], [6.488, 6.847, 18.712], [7.616, 5.08, 20.475], [2.397, 1.613, 18.38], [4.773, 10.315, 22.494], [3.999, 8.666, 16.867], [10.019, 10.323, 22.487], [8.869, 1.573, 22.058], [7.613, 1.574, 20.472], [6.244, 1.572, 16.965], [9.037, 6.803, 18.515], [10.342, 1.576, 20.674], [5.086, 1.566, 20.673], [3.706, 10.374, 18.671], [6.35, 5.015, 16.72], [5.092, 5.069, 20.682], [3.622, 8.565, 22.07], [3.771, 6.675, 18.306], [5.298, 7.008, 16.985], [8.87, 5.073, 22.061], [8.206, 1.872, 13.781], [6.204, 10.319, 20.962], [1.314, 3.294, 18.95], [3.71, 4.868, 16.35], [8.941, 1.286, 16.639], [2.366, 1.578, 20.484], [5.09, 8.567, 20.679], [8.892, 3.341, 18.283], [7.58, 6.824, 22.44], [10.157, 7.43, 14.937], [0.96, 6.824, 20.97], [6.209, 6.819, 20.967], [3.625, 5.066, 22.074], [10.464, 6.687, 16.917], [8.991, 10.364, 18.733], [1.022, 1.61, 16.912], [2.401, 8.332, 13.728], [4.413, 7.014, 15.027], [5.83, 4.9, 13.034], [4.776, 2.531, 14.735], [4.48, 10.262, 14.77], [5.08, 3.297, 13.199], [8.939, 5.319, 16.488], [10.009, 3.203, 16.391], [10.278, 2.062, 14.27], [6.505, 8.71, 16.814], [7.076, 7.938, 11.646], [4.078, 8.613, 14.196], [10.033, 3.689, 11.174], [7.586, 5.199, 15.326], [1.172, 8.331, 15.0], [1.204, 8.744, 16.834], [1.592, 3.747, 11.389], [7.182, 6.829, 14.94], [2.795, 6.644, 12.249], [2.382, 1.37, 14.265], [8.306, 8.574, 14.849]]}, "run_times": ["melt and quench of 2 cells with the learned potential PET-MAD, 64 runs (164 atoms): 1,995 to 9,779 s each on 4 vCPUs (AMD EPYC, Intel Xeon).", "r²SCAN relaxation, 128 runs (164 atoms): 112 to 1,323 s each on 16 vCPUs (AMD EPYC, Intel Xeon).", "HSE06 single point, 4 runs (164 atoms): 465 to 847 s each on 16 vCPUs (AMD EPYC, Intel Xeon)."]}